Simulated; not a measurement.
{"formula": "In3Sn2", "space_group": "Immm", "property": "plasma frequency and Fermi velocity", "method": {"name": "r²SCAN", "program": "The DFT code and BoltzTraP2 26.3.1", "known_error": "In our tests on 28 metals, its plasma frequencies missed the measured ones by 13% in the median and were mostly too high, most of all in the magnets Fe and FeSn, at 1.7 and 2.6 times the measured."}, "notes": ["BoltzTraP2 interpolated the bands from 1855 irreducible k-points. The sums over the Fermi surface are at 300 K, without spin–orbit coupling. The plasma frequency is Drude's, unscreened. All electrons are taken to have one mean free path λ, which isn't calculated. Correlations that make electrons heavier are left out.", "The remaining notes are on the crystal's structure and ground state.", "r²SCAN puts grey tin, the reference for Sn, about 0.1 eV per atom too far below white tin, the metal (against the real difference in Mehl et al., arXiv:2010.07168). So a metal's formation energy can be about 0.1 eV too high for each Sn atom, as our fit to measured intermetallics also finds, with a wide scatter. That changes its energy above the hull only where elemental Sn is a competing phase."], "caution": "Some of these results are doubtful; see the notes after them.", "values": {"plasma_frequency_eV": 9.1, "rms_fermi_velocity_1e5_m_per_s": 13.3, "resistivity_times_mean_free_path_1e-16_ohm_m2": 8.36, "lowest_plasma_frequency_eV": 8.98, "highest_plasma_frequency_eV": 9.2, "resistivity_times_mean_free_path_along_best_axis_1e-16_ohm_m2": 8.14, "resistivity_times_mean_free_path_along_worst_axis_1e-16_ohm_m2": 8.53}, "structure": {"cell": {"a": 3.207, "b": 5.271, "c": 15.901}, "sites": [["In", "2a", 0, 0, 0], ["In", "4i", 0, 0, 0.1966], ["Sn", "4i", 0, 0, 0.3978]], "relaxed_in": "r²SCAN", "starting_structure": "a calculated one from the Alexandria database"}, "ground_state": {"method": "r²SCAN", "program": "dft", "energy_above_hull_meV_per_atom": 101, "magnetic_order": "none"}, "notes_on_the_results": {"notes": ["The plasma frequency is 9.20 eV along a, 9.13 along c and 8.98 along b, with a root mean square of 9.10.", "The resistivity times λ is 8.14 × 10⁻¹⁶ Ω m² along a, 8.42 along c and 8.53 along b, with a harmonic mean of 8.36.", "A check of the slopes at some points suggests that the interpolation makes the plasma frequency about 6% too low."]}, "run_times": {"this_property": ["r²SCAN single point with band energies, 2 runs (5 atoms, 320 k-points): 11 s (bands at 103 k-points) and 19 s (bands at 268 k-points) on 4 vCPUs (AMD EPYC).", "r²SCAN single point with band energies, 5 runs (5 atoms, 320 k-points): from 9 s (bands at 320 k-points) to 26 s (bands at 1,855 k-points) on 16 vCPUs, summing to 71 s.", "BoltzTraP2, band interpolation and Boltzmann transport, 4 runs (5 atoms, 6 bands): from 15 s (674 irreducible k-points) to 27 s (1,855 irreducible k-points) on 4 vCPUs (Intel Xeon), summing to 75 s.", "Together these used 26 vCPU-minutes."]}}